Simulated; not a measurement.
{"formula": "Sc4MgCu3", "space_group": "Pmmm", "property": "electric field gradients and quadrupole couplings", "method": {"name": "r²SCAN", "program": "dft", "known_error": "In our tests on 74 crystals, 83 quadrupole couplings of various elements lay typically 10% from the measured ones, and within 25% four times in five, though small ones can be far off."}, "notes": ["The gradients are for atoms at rest. Vzz is the tensor's principal value of largest size. A coupling is the size of eQVzz/h, for the isotope's tabulated quadrupole moment Q (Stone, IAEA, INDC(NDS)-0833, 2021). A site's number counts its element's sites in the structure's order."], "caution": "Some of these results are doubtful; see the notes after them.", "structure": {"cell": {"a": 3.337, "b": 4.708, "c": 9.314}, "sites": [["Sc", "1a", 0, 0, 0], ["Sc", "1c", 0, 0, 0.5], ["Sc", "2r", 0, 0.5, 0.2683], ["Mg", "1f", 0.5, 0.5, 0], ["Cu", "1h", 0.5, 0.5, 0.5], ["Cu", "2s", 0.5, 0, 0.2413]], "relaxed_in": "r²SCAN", "starting_structure": "a calculated one from the Alexandria database"}, "values": {"sites": {"Sc1": {"Vzz_1e21_V_per_m2": 1.83, "asymmetry": 0.23, "isotope": "45Sc", "quadrupole_coupling_size_MHz": 9.73, "highest_NQR_line_MHz": 2.07}, "Sc2": {"Vzz_1e21_V_per_m2": 0.35, "asymmetry": 0.97, "isotope": "45Sc", "quadrupole_coupling_size_MHz": 1.88, "highest_NQR_line_MHz": 0.363}, "Sc3": {"Vzz_1e21_V_per_m2": -0.33, "asymmetry": 0.58, "isotope": "45Sc", "quadrupole_coupling_size_MHz": 1.77, "highest_NQR_line_MHz": 0.365}, "Mg": {"Vzz_1e21_V_per_m2": -0.74, "asymmetry": 0.56, "isotope": "25Mg", "quadrupole_coupling_size_MHz": 3.58, "highest_NQR_line_MHz": 1.02}, "Cu1": {"Vzz_1e21_V_per_m2": 1.92, "asymmetry": 0.35, "Vzz_axis": "along c", "isotope": "63Cu", "quadrupole_coupling_size_MHz": 10.2, "highest_NQR_line_MHz": 5.2}, "Cu2": {"Vzz_1e21_V_per_m2": 1.49, "asymmetry": 0.61, "Vzz_axis": "along a", "isotope": "63Cu", "quadrupole_coupling_size_MHz": 7.91, "highest_NQR_line_MHz": 4.19}}}, "ground_state": {"method": "r²SCAN", "program": "dft", "energy_above_hull_meV_per_atom": 55, "magnetic_order": "none"}, "notes_on_the_results": {"notes": ["By Löwdin's projections, Cu1's d orbitals hold 9.69 electrons, and dxy + dx²−y² − (dxz + dyz)/2 − dz² is +0.01, with z along the axis of Vzz; Cu2's d orbitals hold 9.69 electrons, and dxy + dx²−y² − (dxz + dyz)/2 − dz² is 0.00, with z along the axis of Vzz. These counts move charge from anions to cations, so they compare only between sites with like neighbours, and to about 0.03 electron. A positive imbalance makes Vzz more positive, but uneven p orbitals, which aren't counted, often outweigh it.", "At Sc1, Sc2, Sc3 and Mg, a coarser mesh of k-points may change the gradient by up to a quarter, or by 0.04 × 10²¹ V/m² where it is small.", "Where the asymmetry is near 1, Vzz's sign and axis say little."]}, "run_times": {"this_property": ["r²SCAN single point with electric field gradients, 2 runs (8 atoms): 16 s (1,260 k-points) and 27 s (2,744 k-points) on 16 vCPUs (AMD EPYC).", "r²SCAN single point (8 atoms, 616 k-points): 39 s on 4 vCPUs (AMD EPYC).", "Together these used 14 vCPU-minutes."]}}